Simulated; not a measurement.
{"formula": "Rb2SrCeBr8", "space_group": "P2/m", "property": "effective masses", "method": {"name": "r²SCAN+rVV10 without spin–orbit coupling or phonons, as the bare bands' conductivity masses, averaged over each edge's carriers at 300 K", "program": "The DFT code and BoltzTraP2 26.3.1"}, "notes": ["A carrier's mass is the harmonic mean over directions.", "The distance to the next band is the least at one k-point, among the states within 0.1 eV of the edge.", "A density-of-states mass gives the effective density of states at 300 K, and can lie under the conductivity mass where a band isn't parabolic.", "Values are capped at 50 mₑ. A heavier mass is only rough, and the interpolation's noise can make it far too light.", "Coordinates of k are in the reciprocal axes of the conventional cell.", "The remaining notes are on the crystal's structure and ground state.", "r²SCAN leaves the 4f electron of trivalent Ce at the Fermi level, which can make an insulator a metal. A partly filled 4f shell has several states in r²SCAN, and a calculation can end in one that is up to 0.1 eV per atom above the lowest."], "caution": "Some of these results are doubtful; see the notes after them.", "structure": {"cell": {"a": 6.369, "b": 9.105, "c": 8.237, "beta": 88.43}, "sites": [["Rb", "2i", 0, 0.2492, 0], ["Sr", "1g", 0.5, 0, 0.5], ["Ce", "1h", 0.5, 0.5, 0.5], ["Br", "2m", 0.2583, 0, 0.2027], ["Br", "2n", 0.2932, 0.5, 0.2094], ["Br", "4o", 0.2427, 0.2741, 0.6233]], "relaxed_in": "r²SCAN+rVV10", "starting_structure": "a calculated one from the Alexandria database"}, "values": {"electron_mass_mₑ": "over 50", "electron_masses_by_direction_mₑ": {"along a": "over 50", "along b": "over 50", "normal to the ab plane": "over 50"}, "electron_density_of_states_mass_mₑ": 28, "effective_density_of_conduction_states_at_300_K_per_cm3": 3.8e+21, "conduction_bottom_at": "zone-boundary point k = (0.5, 0, 0)", "distance_to_the_next_conduction_band_eV": 0.12, "hole_mass_mₑ": 24, "hole_masses_by_direction_mₑ": {"at 6° from the normal to the ab plane": 10, "at 6° from a": "over 50", "along b": "over 50"}, "hole_density_of_states_mass_mₑ": 14, "effective_density_of_valence_states_at_300_K_per_cm3": 1.3e+21, "valence_top_at": "zone-boundary point k = (0.5, 0, 0)", "distance_to_the_next_valence_band_eV": 0.12}, "ground_state": {"method": "r²SCAN+rVV10", "program": "dft", "energy_above_hull_meV_per_atom": 104, "magnetic_order": "none"}, "notes_on_the_results": {"notes": ["Electrons, whose edge lies at the zone-boundary point k = (0.5, 0, 0): 2400 mₑ along a, 23000 along b and 29000 normal to the ab plane, with a harmonic mean of 6000. Their density-of-states mass, with all bands and valleys, is 28.5 mₑ. At the edge's own wavevector, the next band lies 0.15 eV higher. Among the states within 0.1 eV of the edge, that vertical distance falls to about 0.12 eV.", "Holes, whose edge lies at the zone-boundary point k = (0.5, 0, 0): 10.3 mₑ at 6° from the normal to the ab plane, 58 at 6° from a and 93 along b, with a harmonic mean of 24.0. Their density-of-states mass, with all bands and valleys, is 13.9 mₑ. At the edge's own wavevector, the next band lies 0.23 eV lower. Among the states within 0.1 eV of the edge, that vertical distance falls to about 0.12 eV.", "The gap of these bands, 0.78 eV, is well under HSE06's with spin–orbit coupling, 1.70, so their edges may be other states than the real ones, or have other shapes.", "The conduction band may be cerium's 4f, which r²SCAN misplaces.", "The remaining notes are on the crystal's structure and ground state.", "Started from a learned potential's guess instead, DFT relaxes the crystal into another form, with space group P2/m and 38.41 Å³ per atom, which is 3 meV per atom lower.", "At its size, the gap in r²SCAN+rVV10 is typically 20 to 40% too narrow, by our tests, and can be under half the real one.", "Its Ce comes out tetravalent, with no moment, which is doubtful in a compound without N, O, F or Cl: in our tests Ce was trivalent in all 30 such compounds that had a gap and a measured structure, though most of their formulas ask for that. So the real crystal, if it exists, may have moments on Ce, and then a narrower gap or none, whatever the method's usual error."], "on_the_method": {"known_error": "We have no test on bands as narrow as its electrons' and holes', whose masses depend strongly on the functional, and whose real carriers often hop as small polarons."}}, "run_times": {"this_property": ["r²SCAN+rVV10 single point with band energies, 4 runs (12 atoms, 54 k-points): from 12 s (bands at 42 k-points) to 65 s (bands at 140 k-points) on 16 vCPUs, summing to 1.9 min.", "r²SCAN+rVV10 single point with band energies (12 atoms, 54 k-points, bands at 1 k-point): 23 s on 4 vCPUs (Intel Xeon).", "BoltzTraP2, band interpolation and Boltzmann transport (12 atoms, 12 bands, 146 irreducible k-points): 5 s on 4 vCPUs (AMD EPYC).", "Together these used 33 vCPU-minutes."]}}